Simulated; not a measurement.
{"formula": "ErRu2Ge2", "space_group": "I4/mmm", "property": "orbital make-up of the electronic states", "method": {"name": "r²SCAN, with Löwdin's projections of the states", "program": "our DFT code", "known_error": "In our tests on 61 crystals, our DFT code and VASP agreed within 0.05 eV on a centre and 1 point on a share nine times in ten, but another choice of orbitals often changes a share by 10 to 60% of itself, and typically moves a centre by 0.1 eV, or by 0.3 for an early metal's d and 0.7 for a metal's p."}, "notes": ["Our DFT code projects the states on free atoms' orbitals, made orthogonal by Löwdin's method, and our own script averages over energy, so counts and shares are approximate.", "A shell's centre is the mean energy of the middle 80% of its filled states, over all its element's atoms, and its marks are the means around their 10% and 90% points. Its count includes its share of the bonds, so a formally empty shell has one too.", "Energies are from the Fermi level, and states are counted down to −12 eV, or −17 for Er 5d, Ge 4s and Ge 4p. A shell may have gaps between its marks, so its centre is a mean and needn't be a level. Weight in a distant band can pull a mark far out, and the centre too.", "Densities of states are of both spins, and are converged to about 5%, except beside narrow peaks and in dips. Those at the Fermi level are averaged over about 0.1 eV, so beside a steep edge they take in its tail.", "The rest of the states lies in shells that aren't named, such as most elements' outer s, or in no orbital, as between the atoms. Most metals' empty p shells aren't projected on, so their neighbours' counts and shares take in part of that weight.", "The d shell of Er is wide enough to take in part of the neighbours' states, so its weight in the filled states and at the Fermi level can be too high.", "The remaining notes are on the crystal's structure and ground state.", "Er is calculated as trivalent, with its 4f electrons held in the core, so their moment and levels are left out. Its PAW file is pslibrary's, regenerated with an added f projector that was set by agreement with VASP."], "values": {"filled_shells": {"Er 5d": {"electrons_per_atom": 1.9, "centre_eV": -2.74, "lower_mark_eV": -7.9, "upper_mark_eV": -0.4}, "Ru 4d": {"electrons_per_atom": 7.5, "centre_eV": -2.27, "lower_mark_eV": -4.8, "upper_mark_eV": -0.7}, "Ge 4s": {"electrons_per_atom": 1.3, "centre_eV": -9.39, "lower_mark_eV": -10.8, "upper_mark_eV": -5.3}, "Ge 4p": {"electrons_per_atom": 2.8, "centre_eV": -3.63, "lower_mark_eV": -6.1, "upper_mark_eV": -1.3}}, "states_at_the_fermi_level_per_eV_per_atom": 0.43, "mean_states_per_eV_per_atom_in_ranges_from_the_fermi_level": {"−1.5 to 0 eV": 0.9, "−0.3 to 0 eV": 0.57, "0 to 0.3 eV": 0.38, "0 to 1.5 eV": 0.35}, "shares_at_the_fermi_level_percent": {"Ru 4d": 54, "Er 5d": 22, "Ge 4p": 14, "Ge 4s": 3, "the rest": 7}, "states_at_the_fermi_level_per_eV_per_atom_of_its_element": {"Er 5d": 0.47, "Ru 4d": 0.57, "Ge 4s": 0.03, "Ge 4p": 0.16}}, "structure": {"cell": {"a": 4.23, "c": 9.722}, "sites": [["Er", "2a", 0, 0, 0], ["Ru", "4d", 0, 0.5, 0.25], ["Ge", "4e", 0, 0, 0.3698]], "relaxed_in": "r²SCAN", "starting_structure": "a calculated one from the Materials Project"}, "ground_state": {"method": "r²SCAN", "program": "our DFT code", "energy_above_hull_meV_per_atom": 0, "magnetic_order_without_4f_moments": "none"}, "notes_on_the_results": {"notes": ["Within 1.5 eV of the Fermi level the density of states, per eV and atom and averaged over about 0.1 eV, is highest (1.22) at −1.35 eV. It stays above half of that from −2.33 to −0.53 eV. Within 1.5 eV of the Fermi level it is lowest (0.29) at +0.85 eV."]}, "run_times": {"this_property": ["Our DFT code, r²SCAN single point with density of states (5 atoms, 9×9×9 k-mesh, 17×17×17 k-mesh for the density of states): 26 s on 4 vCPUs (AMD EPYC)."]}}